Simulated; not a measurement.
{"formula": "In4Sn3O12", "space_group": "P1", "property": "point defect", "of": {"defect": "Al on Sn's site", "site": ["Sn", "1a", 0.3968, 0.6902, 0.8627]}, "method": {"name": "HSE06 supercell at one k-point, with the atoms held where r²SCAN left them after a search in PBEsol, and corrected for its size", "program": "VASP 6.6.1, with our DFT code for the band gap and the permittivities, and pydefect 0.10.1 for the correction", "known_error": "Only two deep acceptors' levels were checked, which were 0.06 and 0.13 eV deeper than measured; it binds localised holes less deeply than our study in r²SCAN, by up to 2 eV in the widest gaps."}, "notes": ["VASP then ran HSE06 on six of the defect's structures and on the perfect cell, with the atoms held. Those are the states that were stable in r²SCAN or might become so, and the hybrid hasn't tested any other charge. The valence-band top is the perfect cell's highest level, moved by r²SCAN's step from its k-point to the true top, and the gap of 2.7 eV is HSE06's by our DFT code. These values leave out spin–orbit coupling, which hardly changes the ground state's gap.", "The remaining notes are on the crystal's structure and ground state.", "The gap of an oxide of Zn, Cd, In or tetravalent Sn in r²SCAN is often half the real one."], "caution": "Some of these results are doubtful; see the notes after them.", "structure": {"cell": {"a": 6.184, "b": 6.242, "c": 6.273, "alpha": 99.47, "beta": 99.46, "gamma": 99.46}, "sites": [["In", "1a", 0, 0, 0], ["In", "1a", 0.0924, 0.5525, 0.2547], ["In", "1a", 0.5343, 0.2897, 0.18], ["In", "1a", 0.7058, 0.8153, 0.4666], ["Sn", "1a", 0.2558, 0.0831, 0.5444], ["Sn", "1a", 0.3968, 0.6902, 0.8627], ["Sn", "1a", 0.7922, 0.3746, 0.7243], ["O", "1a", 0.0781, 0.5859, 0.9063], ["O", "1a", 0.2159, 0.2647, 0.294], ["O", "1a", 0.3022, 0.7595, 0.5544], ["O", "1a", 0.3403, 0.0032, 0.9568], ["O", "1a", 0.4521, 0.373, 0.7511], ["O", "1a", 0.478, 0.6252, 0.1739], ["O", "1a", 0.574, 0.105, 0.4609], ["O", "1a", 0.7147, 0.7684, 0.8058], ["O", "1a", 0.8106, 0.2736, 0.0248], ["O", "1a", 0.8144, 0.4975, 0.4479], ["O", "1a", 0.9856, 0.1179, 0.6822], ["O", "1a", 0.9841, 0.8667, 0.2874]], "relaxed_in": "r²SCAN", "starting_structure": "a calculated one from the Materials Project"}, "values": {"host_band_gap_eV": 2.75, "stable_charges": [3, 2, 1, -1], "transition_levels": [{"charges": "+3/+2", "above_valence_band_eV": 0.8, "below_conduction_band_eV": 1.94}, {"charges": "+2/+1", "above_valence_band_eV": 0.91, "below_conduction_band_eV": 1.83}, {"charges": "+1/-1", "above_valence_band_eV": 1.41, "below_conduction_band_eV": 1.34}]}, "ground_state": {"method": "r²SCAN", "program": "our DFT code", "energy_above_hull_meV_per_atom": 40, "magnetic_order": "none"}, "notes_on_the_results": {"notes": ["Charges from +3 to −1 were calculated, in a supercell of 76 atoms whose images lie 9.5 Å apart. There, at one mean-value k-point, away from Γ, VASP relaxed 16 defect structures with PBEsol, and then, with r²SCAN, the best at each charge that the defect held. A relaxation stops, often at its first step in the second functional, once it is predicted to gain under 4 meV more in the first or 8 meV in the second, and that gain is counted. One that runs out of steps may have up to 50 meV left. The size correction (after Kumagai and Oba) uses a static permittivity of 15.9 to 19.7 by axis. Of three sites it is on the one that is lowest at a charge of −1, by 0.37 and 0.38 eV in PBEsol. Its other charges were started only there, and on another site its levels may differ.", "As the Fermi level rises through the gap, the defect's charge goes from +3 to +2, then +1, then −1. (+3/+2) lies 0.80 eV above the valence-band top and 1.94 eV below the conduction-band bottom. (+2/+1) lies 0.91 eV above the valence-band top and 1.83 eV below the conduction-band bottom. (+1/−1) lies 1.41 eV above the valence-band top and 1.34 eV below the conduction-band bottom. It takes more than one electron at once (negative U), and there the charge 0 lies 0.20 eV higher.", "Counting from the valence-band top, the study from r²SCAN's energies, in the same gap, has (+3/+2) at 0.56 eV; (+2/+1) at 0.99 eV; (+1/0) unsettled at 1.21 eV; (0/−1) at 1.39 eV. That study's energy at a charge of 0 isn't plain r²SCAN's, whose self-interaction tends to spread a carrier. The trapped hole's energy is taken from its orbital, as calculated in the same structure without that carrier.", "At a charge of −1, it has 6 O at 1.92 to 1.98 Å, where Sn had 6 O at 2.05 to 2.09 Å. At a charge of +1, it has 6 O at 1.80 to 2.03 Å, where Sn had 6 O at 2.05 to 2.09 Å, and lies 0.3 Å off the site, and one O atom has moved 1.2 Å off its site. At a charge of +2, with one unpaired electron and 88% of the atoms' spin on two O, it has 6 O at 1.76 to 2.19 Å, where Sn had 6 O at 2.05 to 2.09 Å, and lies 0.4 Å off the site, and one O atom has moved 1.4 Å off its site. At a charge of +3, it has 6 O at 1.73 to 2.25 Å, where Sn had 6 O at 2.05 to 2.09 Å, and lies 0.5 Å off the site, and one O atom has moved 1.5 Å off its site.", "At a charge of +1, HSE06 leaves a force of 1.3 eV/Å, net of any in the perfect cell, on an atom, so that state might gain up to some tenths of an eV by relaxing. With self-interaction taken out, the study in r²SCAN traps a hole 1.39 eV from the valence-band top, at a charge of 0. Methods can differ by half an eV or more on such a carrier, even on one structure.", "This Al has no valence electron left to give once the defect's charge is −1, so at +1 and +3 the further holes are on the host's atoms, some of which may have formed a new bond. Only the nearest neighbours are listed, so longer bonds may be left out.", "The charge +2 is stable by only 0.05 eV, which is within this method's error, so it may not be stable at all. In the study in r²SCAN, the last hole at a charge of +3 is bound hardly more deeply, if at all, than one that traps itself in the perfect crystal, which gains 0.64 eV with its self-interaction avoided. So it may belong or pass to the host, and that charge may not be stable. HSE06 often makes so wide a gap too narrow, by a few tenths of an eV or, in the widest, by over 2 eV, so levels may lie further from one edge or both than is given, and one just inside the true gap may be missed.", "Another form of this crystal is 1 meV per atom lower, so this one may be unstable to a distortion that this supercell can't hold."]}, "run_times": {"this_property": ["Our DFT code, r²SCAN single point (19 atoms, 48 k-points): 17 s on 4 vCPUs (AMD EPYC).", "Our DFT code, HSE06 single point with band energies (19 atoms, 48 k-points, bands at 1 k-point): 2.6 min on 16 vCPUs (AMD EPYC).", "Our DFT code, r²SCAN single point with band energies (19 atoms, 100 k-points, bands at 4 k-points): 13 s on 16 vCPUs (AMD EPYC).", "Our DFT code, r²SCAN DFPT Γ-point phonons, permittivity and Born charges with their ground state (19 atoms, 75 k-points, further k-points of its own for the field's response): 5.1 min on 16 vCPUs (AMD EPYC).", "pydefect, finite-size charge corrections, 29 runs: 2 to 3 s each on 4 vCPUs, summing to 66 s.", "Its runs, timed or not, include those on the perfect crystal, and the semilocal search for the defect's structures."]}}